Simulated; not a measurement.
{"formula": "FeIr", "space_group": "Pm-3m", "property": "magnetocrystalline anisotropy and orbital moments", "method": {"name": "r²SCAN with spin–orbit coupling, by second variation with a local stand-in for r²SCAN's exchange–correlation kernel in the spins' response", "program": "dft", "known_error": "On 20 ferromagnetic metals in our tests, given their measured structures and orders, it had the measured easy direction for 15 and the anisotropy constant within a factor of two for 10, but another order can reverse its sign."}, "notes": ["These values belong to the calculated collinear order, which may well not be the real one, and another order would have others.", "In the calculated order, spins are opposed in all of the Fe–Fe pairs at 2.99 Å and in none at 4.23 Å. The real crystal's pattern can be another.", "Orbital moments are means over a site's atoms, within atomic spheres, in second variation, and positive where parallel to the atom's spin.", "With so heavy an element, second variation can be a third off a self-consistent result.", "The finest k-mesh has 12,150 points, with 69 empty bands and a smearing of 0.1 eV.", "The anisotropy is for 0 K, and includes the dipolar energy. We haven't tested the orbital moments against measurements.", "The remaining notes are on the crystal's structure and ground state.", "r²SCAN can give a metal moments that are too large, or that the real one lacks, and can choose the wrong order."], "structure": {"cell": {"a": 2.99}, "sites": [["Fe", "1a", 0, 0, 0], ["Ir", "1b", 0.5, 0.5, 0.5]], "relaxed_in": "r²SCAN", "starting_structure": "a calculated one from the Open Quantum Materials Database"}, "values": {"anisotropy_constant_MJ_per_m3": 0.0042, "anisotropy_energy_meV_per_magnetic_atom": 0.0007, "easy_axis": "[1 0 −1]", "hard_axis": "b", "direction_is_clear_of_the_k_point_error": false, "orbital_moments_μB": {"spins along [1 0 −1]": {"Fe": 0.079}, "spins along [101]": {"Fe": 0.079}}}, "ground_state": {"method": "r²SCAN", "program": "dft", "energy_above_hull_meV_per_atom": 0, "magnetic_order": "antiferromagnetic"}, "notes_on_the_results": {"notes": ["Spin–orbit coupling is added to the collinear state by second variation. In r²SCAN the spin moments within atomic spheres are Fe ±3.35 μB.", "The easiest direction comes out as [1 0 −1]. Spins along [101] cost 0.0007 meV per magnetic atom more, and along b, the hardest, 0.0054. The barrier between the first two is K = 0.004 MJ/m³, to within about 0.170 from the k-points and their smearing. K is too near its error, so which direction is easier isn't settled.", "In meV per magnetic atom, the energy along [101] less that along [1 0 −1] is made of +0.0007 from spin–orbit coupling in second variation and +0.0000 from the dipolar fields of every atom's moment (without a sample's shape). Half the change in each element's spin–orbit energy is Fe +0.0002, Ir +0.0008. That splits what two elements cause together equally between them, and would add up to the first part if second order were exact. Here the shares add up to +0.0010, which is far from it, so they are at best a rough guide to which element causes the anisotropy.", "The remaining notes are on the crystal's structure and ground state.", "The crystal's relaxation began in space group Pmma with 4 atoms in the primitive cell, and ended within 0.03 Å of the higher symmetry of space group Pm-3m."]}, "run_times": {"this_property": ["r²SCAN single point with force-theorem magnetic anisotropy, 3 runs (8 atoms, 450 k-points, spin-polarised): from 38 s to 4.3 min (12,150-point k-mesh for the non-self-consistent bands) on 16 vCPUs (AMD EPYC), summing to 6.4 min.", "pymatgen, Ewald sums of magnetic dipoles: 1 s on 4 vCPUs (Intel Xeon).", "Together these used 1.7 vCPU-hours."]}}